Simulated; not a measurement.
{"material": "Si₀.₁₈₇₅Ge₀.₈₁₂₅/Si₀.₅Ge₀.₅ on Si₀.₅Ge₀.₅(001)", "family": "junctions of silicon, germanium and tin", "design": {"substrate": "Si0.5Ge0.5", "face": "001", "first": "Si0.1875Ge0.8125", "second": "Si0.5Ge0.5"}, "junction": "Si₀.₁₈₇₅Ge₀.₈₁₂₅/Si₀.₅Ge₀.₅ on Si₀.₅Ge₀.₅(001)", "substrate": "Si0.5Ge0.5", "face": "001", "method": "VASP. Each layer is strained to the substrate's lattice and relaxed in r²SCAN+rVV10. Its band edges are HSE06's, plus the shift that spin–orbit coupling gives the valence edge in r²SCAN. A superlattice of the two, relaxed in r²SCAN, lines them up. An alloy's conduction edge is the centre of its lowest unfolded valley. Its valence edge comes from the centre of its cell's three top levels, split again by the standard three-band formula, with its parents' calculated splitting under this strain and the cell's own strength of spin–orbit coupling.", "check_against_measurements": {"summary": "Against 19 measured junctions on (001), the barrier for holes missed by 0.10 eV on average, which passed narrowly. Most were measured by only one laboratory each, 17 have pure silicon as one side, and only three differ in tin, by up to 10%. The four barriers for electrons all join silicon to alloys with at most 35% germanium, so those in germanium-rich or tin alloys are unchecked, as are junctions of germanium with its tin alloys, the (110) face and the gaps.", "properties": {"barrier for holes": {"bar": "met", "least_change_taken_as_resolved": "0.2 eV"}, "barrier for electrons": {"bar": "missed, with only four measured junctions against the six needed, though those were 0.05 eV off on average", "least_change_taken_as_resolved": "0.2 eV"}}}, "limits": "The atoms are at rest and the interfaces abrupt. Each layer is taken as coherent and uniform, whether or not it could be grown so. This method's gaps are mostly too small, by up to about 0.3 eV in cubic III–V compounds, 0.5 in cubic II–VI ones and 0.9 in ZnO, so it can close a narrow gap that is really open. Against the centre of the top levels in cells of 256 atoms, in r²SCAN without spin–orbit coupling, an alloy's valence edge was mostly within 0.04 eV, but up to 0.12 too low in alloys of very unlike anions, whose highest, partly localised level lay up to 0.18 above it. The small cell also mixes the valleys, so the conduction edge can lie 0.3 eV above the cell's lowest level, and is then uncertain by about 0.1.", "definition": "A barrier is the step in energy that a carrier meets in passing from the first layer into the second, as the mean of the superlattice's two interfaces. For electrons it is the second layer's conduction edge less the first's, and for holes the first layer's valence edge less the second's.", "barriers_eV": {"HSE06": {"electrons": -0.173, "holes": 0.305}, "HSE06 with spin–orbit coupling": {"electrons": -0.173, "holes": 0.329}}, "alignment_as_calculated": "of type II, with electrons in the second layer and holes in the first, whose edges lie 0.64 eV apart, though its smaller barrier is near enough to zero for the method's error to change the type", "first_layer": {"material": "Si0.1875Ge0.8125", "cell": "one special quasirandom structure of 32 atoms", "unstrained_a_by_Vegards_law_A": 5.609, "mean_strain_in_plane_percent": -1.21, "strain_along_growth_axis_percent": 0.76, "mean_tensile_stress_in_plane_GPa": -1.8, "mean_bond_lengths_A": {"Ge–Ge": 2.43, "Si–Ge": 2.392, "Si–Si": 2.352}, "band_gap_eV": {"HSE06": 0.895, "HSE06 with spin–orbit coupling": 0.812}, "HSE06_valleys_above_conduction_edge_eV": {"Δ": [0.0, 0.0, 0.17], "X": [0.12, 0.13, 0.26], "L": [0.12, 0.14, 0.14, 0.13], "Γ": [0.69]}, "splitting_of_top_two_valence_bands_from_its_parents_under_this_strain_eV": 0.088, "small_cells_own_highest_level_above_the_valence_edge_eV": -0.002, "structure_before_relaxing": {"cell_A": [[7.836, 0.0, 0.0], [0.0, 7.836, 0.0], [0.0, 0.0, 11.347]], "symbols": ["Ge", "Ge", "Si", "Ge", "Si", "Ge", "Ge", "Ge", "Ge", "Ge", "Ge", "Ge", "Si", "Ge", "Ge", "Ge", "Ge", "Si", "Ge", "Ge", "Ge", "Ge", "Ge", "Ge", "Ge", "Ge", "Si", "Ge", "Ge", "Si", "Ge", "Ge"], "positions_A": [[0.0, 0.0, 0.709], [1.959, 0.0, 2.128], [1.959, 1.959, 3.546], [0.0, 1.959, 4.964], [0.0, 0.0, 6.383], [1.959, 0.0, 7.801], [1.959, 1.959, 9.22], [0.0, 1.959, 10.638], [0.0, 3.918, 0.709], [1.959, 3.918, 2.128], [1.959, 5.877, 3.546], [0.0, 5.877, 4.964], [0.0, 3.918, 6.383], [1.959, 3.918, 7.801], [1.959, 5.877, 9.22], [0.0, 5.877, 10.638], [3.918, 0.0, 0.709], [5.877, 0.0, 2.128], [5.877, 1.959, 3.546], [3.918, 1.959, 4.964], [3.918, 0.0, 6.383], [5.877, 0.0, 7.801], [5.877, 1.959, 9.22], [3.918, 1.959, 10.638], [3.918, 3.918, 0.709], [5.877, 3.918, 2.128], [5.877, 5.877, 3.546], [3.918, 5.877, 4.964], [3.918, 3.918, 6.383], [5.877, 3.918, 7.801], [5.877, 5.877, 9.22], [3.918, 5.877, 10.638]]}, "structure_after_relaxing": {"cell_A": [[7.836, 0.0, 0.0], [0.0, 7.836, 0.0], [0.0, 0.0, 11.303]], "symbols": ["Ge", "Ge", "Si", "Ge", "Si", "Ge", "Ge", "Ge", "Ge", "Ge", "Ge", "Ge", "Si", "Ge", "Ge", "Ge", "Ge", "Si", "Ge", "Ge", "Ge", "Ge", "Ge", "Ge", "Ge", "Ge", "Si", "Ge", "Ge", "Si", "Ge", "Ge"], "positions_A": [[-0.031, -0.001, 0.736], [1.955, 0.026, 2.148], [1.949, 1.962, 3.551], [0.018, 1.96, 4.969], [-0.001, 0.001, 6.344], [1.93, -0.004, 7.742], [1.951, 1.955, 9.179], [-0.014, 1.957, 10.603], [-0.001, 3.917, 0.717], [1.955, 3.89, 2.148], [1.95, 5.873, 3.55], [-0.034, 5.878, 4.969], [-0.029, 3.919, 6.361], [1.932, 3.922, 7.744], [1.952, 5.881, 9.179], [-0.004, 5.878, 10.602], [3.95, -0.001, 0.737], [5.882, -0.025, 2.149], [5.886, 1.933, 3.524], [3.898, 1.961, 4.922], [3.917, 0.001, 6.345], [5.904, 0.005, 7.741], [5.885, 1.986, 9.148], [3.931, 1.957, 10.592], [3.919, 3.917, 0.718], [5.881, 3.945, 2.149], [5.887, 5.902, 3.525], [3.952, 5.878, 4.922], [3.948, 3.919, 6.361], [5.904, 3.915, 7.742], [5.886, 5.851, 9.148], [3.924, 5.878, 10.591]]}}, "second_layer": {"material": "Si0.5Ge0.5", "cell": "one special quasirandom structure of 32 atoms", "unstrained_a_by_Vegards_law_A": 5.541, "mean_strain_in_plane_percent": 0.0, "strain_along_growth_axis_percent": -0.26, "mean_tensile_stress_in_plane_GPa": 0.2, "mean_bond_lengths_A": {"Ge–Ge": 2.439, "Si–Ge": 2.396, "Si–Si": 2.359}, "band_gap_eV": {"HSE06": 1.027, "HSE06 with spin–orbit coupling": 0.968}, "HSE06_valleys_above_conduction_edge_eV": {"Δ": [0.06, 0.06, 0.0], "X": [0.2, 0.2, 0.13], "L": [0.46, 0.46, 0.46, 0.46], "Γ": [1.49]}, "splitting_of_top_two_valence_bands_from_its_parents_under_this_strain_eV": 0.0, "small_cells_own_highest_level_above_the_valence_edge_eV": 0.003, "structure_before_relaxing": {"cell_A": [[7.836, 0.0, 0.0], [0.0, 7.836, 0.0], [0.0, 0.0, 11.082]], "symbols": ["Ge", "Si", "Ge", "Ge", "Ge", "Ge", "Si", "Ge", "Si", "Si", "Si", "Ge", "Si", "Ge", "Ge", "Ge", "Ge", "Si", "Si", "Si", "Ge", "Ge", "Ge", "Si", "Si", "Si", "Ge", "Si", "Si", "Ge", "Si", "Si"], "positions_A": [[0.0, 0.0, 0.693], [1.959, 0.0, 2.078], [1.959, 1.959, 3.463], [0.0, 1.959, 4.848], [0.0, 0.0, 6.234], [1.959, 0.0, 7.619], [1.959, 1.959, 9.004], [0.0, 1.959, 10.389], [0.0, 3.918, 0.693], [1.959, 3.918, 2.078], [1.959, 5.877, 3.463], [0.0, 5.877, 4.848], [0.0, 3.918, 6.234], [1.959, 3.918, 7.619], [1.959, 5.877, 9.004], [0.0, 5.877, 10.389], [3.918, 0.0, 0.693], [5.877, 0.0, 2.078], [5.877, 1.959, 3.463], [3.918, 1.959, 4.848], [3.918, 0.0, 6.234], [5.877, 0.0, 7.619], [5.877, 1.959, 9.004], [3.918, 1.959, 10.389], [3.918, 3.918, 0.693], [5.877, 3.918, 2.078], [5.877, 5.877, 3.463], [3.918, 5.877, 4.848], [3.918, 3.918, 6.234], [5.877, 3.918, 7.619], [5.877, 5.877, 9.004], [3.918, 5.877, 10.389]]}, "structure_after_relaxing": {"cell_A": [[7.836, 0.0, 0.0], [0.0, 7.836, 0.0], [0.0, 0.0, 11.053]], "symbols": ["Ge", "Si", "Ge", "Ge", "Ge", "Ge", "Si", "Ge", "Si", "Si", "Si", "Ge", "Si", "Ge", "Ge", "Ge", "Ge", "Si", "Si", "Si", "Ge", "Ge", "Ge", "Si", "Si", "Si", "Ge", "Si", "Si", "Ge", "Si", "Si"], "positions_A": [[0.0, -0.0, 0.748], [1.976, -0.028, 2.099], [1.989, 1.974, 3.428], [-0.031, 1.99, 4.814], [-0.0, 0.0, 6.221], [1.977, 0.031, 7.628], [1.989, 1.977, 9.006], [0.031, 1.989, 10.385], [0.0, 3.918, 0.743], [1.973, 3.946, 2.046], [1.99, 5.862, 3.428], [0.031, 5.846, 4.814], [-0.0, 3.918, 6.218], [1.974, 3.888, 7.569], [1.989, 5.86, 9.006], [-0.031, 5.847, 10.385], [3.918, 0.0, 0.689], [5.86, 0.028, 2.099], [5.847, 1.974, 3.428], [3.946, 1.989, 4.813], [3.918, -0.0, 6.162], [5.859, -0.031, 7.628], [5.848, 1.976, 9.006], [3.89, 1.989, 10.383], [3.918, 3.918, 0.689], [5.863, 3.89, 2.046], [5.847, 5.862, 3.428], [3.89, 5.847, 4.813], [3.918, 3.918, 6.164], [5.862, 3.948, 7.569], [5.847, 5.859, 9.006], [3.946, 5.847, 10.383]]}}, "superlattice_before_relaxing": {"cell_A": [[7.836, 0.0, 0.0], [0.0, 7.836, 0.0], [0.0, 0.0, 33.534]], "symbols": ["Ge", "Ge", "Si", "Ge", "Si", "Ge", "Ge", "Ge", "Ge", "Ge", "Ge", "Ge", "Si", "Ge", "Ge", "Ge", "Ge", "Si", "Ge", "Ge", "Ge", "Ge", "Ge", "Ge", "Ge", "Ge", "Si", "Ge", "Ge", "Si", "Ge", "Ge", "Ge", "Ge", "Si", "Ge", "Ge", "Ge", "Ge", "Ge", "Ge", "Si", "Ge", "Ge", "Ge", "Ge", "Si", "Ge", "Ge", "Si", "Ge", "Ge", "Ge", "Ge", "Si", "Ge", "Si", "Si", "Si", "Ge", "Si", "Ge", "Ge", "Ge", "Ge", "Si", "Si", "Si", "Ge", "Ge", "Ge", "Si", "Si", "Si", "Ge", "Si", "Si", "Ge", "Si", "Si", "Ge", "Si", "Ge", "Ge", "Si", "Si", "Si", "Ge", "Ge", "Si", "Si", "Si", "Si", "Si", "Ge", "Si"], "positions_A": [[7.805, 7.835, 0.736], [1.955, 0.026, 2.148], [1.949, 1.962, 3.551], [0.018, 1.96, 4.969], [7.835, 0.001, 6.344], [1.93, 7.832, 7.742], [1.951, 1.955, 9.179], [7.823, 1.957, 10.603], [7.835, 3.917, 0.717], [1.955, 3.89, 2.148], [1.95, 5.873, 3.55], [7.802, 5.878, 4.969], [7.808, 3.919, 6.361], [1.932, 3.922, 7.744], [1.952, 5.881, 9.179], [7.832, 5.878, 10.602], [3.95, 7.835, 0.737], [5.882, 7.811, 2.149], [5.886, 1.933, 3.524], [3.898, 1.961, 4.922], [3.917, 0.001, 6.345], [5.904, 0.005, 7.741], [5.885, 1.986, 9.148], [3.931, 1.957, 10.592], [3.919, 3.917, 0.718], [5.881, 3.945, 2.149], [5.887, 5.902, 3.525], [3.952, 5.878, 4.922], [3.948, 3.919, 6.361], [5.904, 3.915, 7.742], [5.886, 5.851, 9.148], [3.924, 5.878, 10.591], [7.805, 7.835, 12.04], [1.955, 0.026, 13.452], [1.949, 1.962, 14.855], [0.018, 1.96, 16.272], [7.835, 3.917, 12.021], [1.955, 3.89, 13.451], [1.95, 5.873, 14.854], [7.802, 5.878, 16.272], [3.95, 7.835, 12.04], [5.882, 7.811, 13.453], [5.886, 1.933, 14.827], [3.898, 1.961, 16.225], [3.919, 3.917, 12.021], [5.881, 3.945, 13.452], [5.887, 5.902, 14.828], [3.952, 5.878, 16.225], [0.0, 7.836, 17.703], [1.976, 7.808, 19.054], [1.989, 1.974, 20.383], [7.806, 1.99, 21.77], [7.836, 0.0, 23.176], [1.977, 0.031, 24.583], [1.989, 1.977, 25.961], [0.031, 1.989, 27.34], [0.0, 3.918, 17.698], [1.973, 3.946, 19.001], [1.99, 5.862, 20.383], [0.031, 5.846, 21.77], [0.0, 3.918, 23.173], [1.974, 3.888, 24.524], [1.989, 5.86, 25.962], [7.805, 5.847, 27.34], [3.918, 0.0, 17.644], [5.86, 0.028, 19.054], [5.847, 1.974, 20.383], [3.946, 1.989, 21.768], [3.918, 0.0, 23.117], [5.859, 7.806, 24.583], [5.848, 1.976, 25.962], [3.89, 1.989, 27.338], [3.918, 3.918, 17.644], [5.863, 3.89, 19.001], [5.847, 5.862, 20.383], [3.89, 5.847, 21.768], [3.918, 3.918, 23.119], [5.862, 3.948, 24.524], [5.847, 5.859, 25.961], [3.946, 5.847, 27.338], [0.0, 7.836, 28.756], [1.976, 7.808, 30.107], [1.989, 1.974, 31.436], [7.806, 1.99, 32.822], [0.0, 3.918, 28.751], [1.973, 3.946, 30.054], [1.99, 5.862, 31.436], [0.031, 5.846, 32.822], [3.918, 0.0, 28.697], [5.86, 0.028, 30.107], [5.847, 1.974, 31.436], [3.946, 1.989, 32.821], [3.918, 3.918, 28.697], [5.863, 3.89, 30.054], [5.847, 5.862, 31.436], [3.89, 5.847, 32.821]]}, "superlattice_after_relaxing": {"cell_A": [[7.836, 0.0, 0.0], [0.0, 7.836, 0.0], [0.0, 0.0, 33.534]], "symbols": ["Ge", "Ge", "Si", "Ge", "Si", "Ge", "Ge", "Ge", "Ge", "Ge", "Ge", "Ge", "Si", "Ge", "Ge", "Ge", "Ge", "Si", "Ge", "Ge", "Ge", "Ge", "Ge", "Ge", "Ge", "Ge", "Si", "Ge", "Ge", "Si", "Ge", "Ge", "Ge", "Ge", "Si", "Ge", "Ge", "Ge", "Ge", "Ge", "Ge", "Si", "Ge", "Ge", "Ge", "Ge", "Si", "Ge", "Ge", "Si", "Ge", "Ge", "Ge", "Ge", "Si", "Ge", "Si", "Si", "Si", "Ge", "Si", "Ge", "Ge", "Ge", "Ge", "Si", "Si", "Si", "Ge", "Ge", "Ge", "Si", "Si", "Si", "Ge", "Si", "Si", "Ge", "Si", "Si", "Ge", "Si", "Ge", "Ge", "Si", "Si", "Si", "Ge", "Ge", "Si", "Si", "Si", "Si", "Si", "Ge", "Si"], "positions_A": [[7.811, 7.835, 0.728], [1.96, 0.033, 2.138], [1.953, 1.964, 3.544], [0.015, 1.96, 4.953], [7.834, 0.001, 6.331], [1.928, 7.833, 7.733], [1.948, 1.953, 9.176], [7.822, 1.956, 10.607], [7.835, 3.917, 0.707], [1.96, 3.884, 2.13], [1.952, 5.871, 3.532], [7.802, 5.877, 4.953], [7.806, 3.919, 6.349], [1.93, 3.922, 7.738], [1.949, 5.883, 9.175], [7.83, 5.879, 10.607], [3.943, 7.835, 0.701], [5.875, 7.805, 2.126], [5.882, 1.932, 3.5], [3.902, 1.961, 4.913], [3.918, 0.001, 6.337], [5.907, 0.004, 7.734], [5.888, 1.986, 9.144], [3.932, 1.956, 10.587], [3.919, 3.917, 0.682], [5.875, 3.951, 2.13], [5.882, 5.904, 3.513], [3.95, 5.877, 4.913], [3.95, 3.919, 6.356], [5.906, 3.915, 7.736], [5.888, 5.851, 9.144], [3.924, 5.879, 10.586], [7.802, 7.835, 12.052], [1.96, 0.024, 13.456], [1.959, 1.962, 14.854], [0.029, 1.978, 16.263], [7.836, 3.918, 12.028], [1.96, 3.893, 13.455], [1.958, 5.874, 14.866], [7.798, 5.86, 16.264], [3.952, 7.835, 12.039], [5.876, 7.813, 13.467], [5.878, 1.937, 14.845], [3.89, 1.979, 16.255], [3.919, 3.918, 12.017], [5.876, 3.943, 13.456], [5.877, 5.898, 14.836], [3.955, 5.859, 16.255], [0.0, 7.837, 17.696], [1.967, 7.808, 19.061], [1.984, 1.979, 20.379], [7.806, 1.992, 21.775], [7.837, 0.0, 23.18], [1.978, 0.031, 24.589], [1.99, 1.979, 25.968], [0.032, 1.993, 27.351], [-0.005, 3.919, 17.665], [1.966, 3.948, 18.985], [1.985, 5.858, 20.38], [0.032, 5.844, 21.774], [0.0, 3.918, 23.178], [1.975, 3.887, 24.527], [1.989, 5.858, 25.968], [7.806, 5.843, 27.351], [3.918, 0.001, 17.68], [5.87, 0.029, 19.061], [5.852, 1.977, 20.384], [3.945, 1.991, 21.762], [3.918, 0.0, 23.115], [5.859, 7.805, 24.589], [5.848, 1.979, 25.969], [3.89, 1.993, 27.346], [3.924, 3.919, 17.651], [5.87, 3.889, 18.995], [5.853, 5.86, 20.383], [3.89, 5.845, 21.762], [3.918, 3.918, 23.118], [5.862, 3.949, 24.527], [5.846, 5.857, 25.969], [3.945, 5.843, 27.346], [0.0, 7.836, 28.761], [1.981, 7.808, 30.105], [1.995, 1.958, 31.452], [7.8, 1.955, 32.819], [0.002, 3.918, 28.772], [1.978, 3.945, 30.082], [1.996, 5.877, 31.45], [0.028, 5.879, 32.819], [3.918, -0.0, 28.694], [5.856, 0.027, 30.104], [5.84, 1.964, 31.442], [3.95, 1.957, 32.842], [3.916, 3.918, 28.712], [5.859, 3.89, 30.071], [5.841, 5.871, 31.443], [3.893, 5.878, 32.842]]}, "run_times": ["r²SCAN+rVV10 relaxation of a strained layer in VASP, 2 runs (32 atoms): 937 to 4,463 s each on 16 vCPUs (AMD EPYC).", "r²SCAN and HSE06 levels of a strained layer in VASP, 2 runs (32 atoms): 923 to 2,096 s each on 16 vCPUs (AMD EPYC).", "r²SCAN levels of a strained layer, without and with spin–orbit coupling, in VASP, 2 runs (32 atoms): 582 to 814 s each on 16 vCPUs (AMD EPYC).", "r²SCAN relaxation of the superlattice in VASP (96 atoms): 619 s on 60 vCPUs (Intel Xeon)."]}